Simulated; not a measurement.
{"formula": "B4C", "space_group": "R-3m", "property": "point defect", "of": {"defect": "B vacancy", "site": ["B", "18h", 0.166, 0.834, 0.1404]}, "method": {"name": "HSE06 supercell at one k-point, with the atoms held where r²SCAN left them after a search in PBEsol, and corrected for its size", "program": "VASP 6.6.1, with our DFT code for the band gap and the permittivities, and pydefect 0.10.1 for the correction", "known_error": "This sort of defect wasn't checked systematically, but donors' levels deeper than 0.1 eV were 0.3 eV from measured ones on average, and anion vacancies' 0.5 eV."}, "notes": ["The remaining notes are on the crystal's structure and ground state.", "A real form can lie above another if it is made at high pressure or temperature. DFT can also misrank two forms, as r²SCAN puts rutile above anatase, and hcp Co above bcc.", "The gap in r²SCAN is typically 20 to 30% too narrow, by our tests."], "caution": "Some of these results are doubtful; see the notes after them.", "structure": {"cell": {"a": 5.632, "c": 12.076}, "sites": [["B", "18h", 0.1079, 0.8921, 0.3861], ["B", "18h", 0.166, 0.834, 0.1404], ["C", "3a", 0, 0, 0], ["C", "6c", 0, 0, 0.1098]], "relaxed_in": "r²SCAN", "starting_structure": "a calculated one from the Alexandria database"}, "values": {"host_band_gap_eV": 2.53, "stable_charges": [1, 0, -1], "transition_levels": [{"charges": "+1/0", "above_valence_band_eV": 0.52, "below_conduction_band_eV": 2.01}, {"charges": "0/-1", "above_valence_band_eV": 1.28, "below_conduction_band_eV": 1.25}]}, "ground_state": {"method": "r²SCAN", "program": "our DFT code", "energy_above_hull_meV_per_atom": 78, "magnetic_order": "none"}, "notes_on_the_results": {"notes": ["Charges from +3 to −3 were calculated, in a supercell of 120 atoms whose images lie 10.3 Å apart. There, at one mean-value k-point, away from Γ, VASP relaxed 16 defect structures with PBEsol, and then, with r²SCAN, the best at each charge that the defect held. A relaxation stops, often at its first step in the second functional, once it is predicted to gain under 4 meV more in the first or 8 meV in the second, and that gain is counted. One that runs out of steps may have up to 50 meV left. The size correction (after Kumagai and Oba) uses a static permittivity of 7.9 to 10.4 by axis. Of two sites it is on the one that is lowest at a charge of +1, by 0.37 eV in PBEsol. Its other charges were started only there, and on another site its levels may differ.", "VASP then ran HSE06 on four of the defect's structures and on the perfect cell, with the atoms held. Those are the states that were stable in r²SCAN or might become so, and the hybrid hasn't tested any other charge. The valence-band top is the perfect cell's highest level, moved by r²SCAN's step from its k-point to the true top, and the gap of 2.5 eV is HSE06's by our DFT code.", "As the Fermi level rises through the gap, the defect's charge goes from +1 to 0, then −1. (+1/0) lies 0.52 eV above the valence-band top and 2.01 eV below the conduction-band bottom. (0/−1) lies 1.28 eV above the valence-band top and 1.25 eV below the conduction-band bottom.", "Counting from the valence-band top, the study from r²SCAN's energies, in the same gap, has (+1/0) at 0.71 eV; (0/−1) at 1.47 eV.", "At a charge of +1, its nearest C (at first 1.66 Å away) moves about 0.2 Å outwards, and its 5 nearest B (at first 1.75 to 1.79 Å away) move about 0.05 Å outwards. At a charge of 0, with one unpaired electron and 65% of the atoms' spin on four B, its nearest C (at first 1.66 Å away) moves about 0.25 Å outwards, and its 5 nearest B (at first 1.75 to 1.79 Å away) move about 0.05 Å outwards. At a charge of −1, its nearest C (at first 1.66 Å away) moves about 0.25 Å outwards, and its 5 nearest B (at first 1.75 to 1.79 Å away) move by up to 0.1 Å outwards and 0.1 Å inwards.", "HSE06 often makes so wide a gap too narrow, by a few tenths of an eV or, in the widest, by over 2 eV, so levels may lie further from one edge or both than is given, and one just inside the true gap may be missed.", "The remaining notes are on the crystal's structure and ground state.", "The crystal lies 78 meV per atom above another structure of this formula, one from the Materials Project in space group Cm."]}, "run_times": {"this_property": ["Our DFT code, r²SCAN single point (15 atoms, 80 k-points): 3 s on 4 vCPUs (AMD EPYC).", "Our DFT code, HSE06 single point with band energies (15 atoms, 80 k-points, bands at 5 k-points): 31 s on 16 vCPUs (AMD EPYC).", "Our DFT code, r²SCAN single point with band energies (15 atoms, 175 k-points, bands at 4 k-points): 7 s on 4 vCPUs (AMD EPYC).", "Our DFT code, r²SCAN DFPT Γ-point phonons, permittivity and Born charges with their ground state (15 atoms, 175 k-points, further k-points of its own for the field's response): 18 s on 16 vCPUs (AMD EPYC).", "pydefect, finite-size charge corrections, 22 runs: 2 to 3 s each on 4 vCPUs, summing to 48 s.", "Its runs, timed or not, include those on the perfect crystal, and the semilocal search for the defect's structures."]}}